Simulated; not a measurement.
{"formula": "Ba7Cl2F12", "space_group": "P-6", "property": "band gap", "method": {"name": "HSE06, without phonons or spin–orbit coupling, but for the values that name the coupling", "program": "dft"}, "structure": {"cell": {"a": 10.638, "c": 4.166}, "sites": [["Ba", "1a", 0, 0, 0], ["Ba", "3j", 0.409, 0.1095, 0], ["Ba", "3k", 0.1128, 0.7112, 0.5], ["Cl", "1c", "1/3", "2/3", 0], ["Cl", "1f", "2/3", "1/3", 0.5], ["F", "3j", 0.1217, 0.2767, 0], ["F", "3j", 0.4314, 0.3688, 0], ["F", "3k", 0.0494, 0.4358, 0.5], ["F", "3k", 0.2159, 0.1179, 0.5]], "relaxed_in": "r²SCAN", "starting_structure": "a calculated one from the Materials Project"}, "values": {"band_gap_eV": 7.6, "gap_type": "direct", "valence_top_at": "Γ", "conduction_bottom_at": "Γ", "least_direct_gap_eV": 7.6, "band_gap_with_spin_orbit_eV": 7.56}, "ground_state": {"method": "r²SCAN", "program": "dft", "energy_above_hull_meV_per_atom": 2, "band_gap_eV": 6.71, "magnetic_order": "none"}, "notes_on_the_results": {"notes": ["The gap with spin–orbit coupling is HSE06's, less the 0.04 eV that the coupling takes from the gap in r²SCAN on this structure."], "on_the_method": {"known_error": "In our tests on 19 halides to which it gave over 6 eV, HSE06 was 2 eV narrower than the measured gap on average."}}, "run_times": {"this_property": ["HSE06 single point with band energies (21 atoms, 20 k-points, bands at 4 k-points): 43 s on 16 vCPUs (AMD EPYC).", "r²SCAN+SOC single point with band energies (21 atoms, 54 k-points, with a search for the band edges over many further k-points): 1.8 min on 16 vCPUs (AMD EPYC).", "Together these used 40 vCPU-minutes.", "Of these, the runs added for a study of the band edges with spin–orbit coupling (methods run: r²SCAN+SOC) used 29 vCPU-minutes.", "A calculation may also rest on runs that weren't added for it."]}}